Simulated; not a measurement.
{"formula": "Ti2Br3Cl3", "space_group": "Pm", "property": "magnetic ordering temperature, exchange couplings and magnons", "method": {"name": "r²SCAN+U+rVV10 (U = 1.4 eV on Ti) fit to collinear orders' energies, with a classical Monte Carlo", "program": "The DFT code and UppASD 6.0.2", "known_error": "On oxides and fluorides with a U it was mostly too low, and came within a quarter of the measured ordering temperature for 7 of 9 in our first test but only 1 of 11 in a second, where it gave 0.1 to 2 times the measured one, and it was far too high for a ferromagnetic iodide."}, "notes": ["The couplings are from the energies of collinear orders, with the relaxed crystal held. 16 runs were made, in cells of up to 16 atoms. The k-meshes have 24 to 48 points.", "The Curie–Weiss temperature is much rougher than an ordering temperature, and can have the wrong sign where couplings compete.", "A coupling's neighbours are the number of such pairs that an atom of its first site has, on average.", "With the same couplings, quantum spins S would have mean-field and Curie–Weiss temperatures (S + 1)/S times as large as these classical ones.", "With a U the couplings and magnons may still be too strong. Classical spins order too low, which can hide that in the temperature.", "The remaining notes are on the crystal's structure and ground state.", "In our tests on five chlorides and bromides, the gap in r²SCAN with a U was up to 1.5 eV too narrow.", "r²SCAN+U+rVV10 can choose the wrong magnetic order, or give one to a crystal that really has none.", "A U can give moments to a compound with one d electron that really has none, as it does the metal SrVO₃, and VO₂, whose ions really pair."], "caution": "Some of these results are doubtful; see the notes after them.", "structure": {"cell": {"a": 6.317, "b": 6.028, "c": 6.444, "beta": 118.72}, "sites": [["Ti", "2c", 0, 0.2516, 0], ["Br", "1a", 0.0134, 0, 0.6836], ["Br", "1a", 0.3256, 0, 0.3173], ["Br", "1b", 0.6725, 0.5, 0.6811], ["Cl", "1a", 0.7027, 0, 0.0064], ["Cl", "1b", 0.3009, 0.5, -0.0026], ["Cl", "1b", 0.9877, 0.5, 0.2925]], "relaxed_in": "r²SCAN+U+rVV10 (U = 1.4 eV on Ti)", "starting_structure": "a calculated one from the Open Quantum Materials Database"}, "values": {"neel_temperature_K": null, "mean_field_temperature_K": 545, "curie_weiss_temperature_K": -446, "model_keeps_the_order": true, "magnon_bandwidth_meV": 307, "fastest_magnon_speed_km_per_s": 140, "mean_spins_with_what_they_induce_μB": {"Ti": 1.0}, "chief_couplings": [{"pair": "Ti–Ti", "distance_Å": 2.99, "neighbours": 1, "spins": "opposed", "J_meV": -66.6}, {"pair": "Ti–Ti", "distance_Å": 3.03, "neighbours": 1, "spins": "opposed", "J_meV": -61.5}, {"pair": "Ti–Ti", "distance_Å": 6.03, "neighbours": 2, "spins": "parallel", "J_meV": 6.4}]}, "ground_state": {"method": "r²SCAN+U+rVV10", "program": "dft", "energy_above_hull_meV_per_atom": 28, "magnetic_order": "antiferromagnetic"}, "notes_on_the_results": {"notes": ["They are fitted to E = −Σ J e·e over pairs of unit vectors, so a positive J favours parallel spins. There are 7 couplings, out to 7.0 Å, which take in those of longer bonds. Of the couplings, 4 are too small to tell from none, and taken as none. The fit misses the energies by 0.08 meV per spin, where those energies span 130 meV per spin.", "All of one atom's couplings add up to: Ti +141 meV. In such a sum each counts as positive where it favours this order. In the model, parallel spins lie 128 meV per spin above this order, with the structure held.", "In the model this order is stable against every small turn, so no spiral, canting or other order lies lower.", "In a classical Monte Carlo (UppASD) it orders at 18 K, against 545 K in mean field. Its couplings of over a twentieth of the strongest join the spins only into chains. The Monte Carlo's figure then rests on what little holds the order together, and on the shape of the sample that was simulated, so it isn't given as a value. Whether and where the real crystal orders would also depend on quantum fluctuations and on the anisotropy, which is left out.", "The magnons are from linear spin-wave theory without anisotropy. The long waves' speed in the slowest direction couldn't be settled."]}, "run_times": {"this_property": ["r²SCAN+U+rVV10 single point, 16 runs (spin-polarised): from 33 s (8 atoms, 48 k-points) to 2.1 min (16 atoms, 24 k-points) on 4 vCPUs (Intel Xeon), summing to 21 min.", "UppASD, classical Heisenberg Monte Carlo temperature scan with the model's ground state and spin waves (4 spins and 8 couplings per cell, supercells of some thousands of spins): 30 s on 16 vCPUs (AMD EPYC).", "Together these used 93 vCPU-minutes."]}}